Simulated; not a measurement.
{"material": "amorphous Be₀.₉Ti₀.₁O₁.₁ on monolayer WSe₂", "family": "amorphous insulators on monolayer channels", "design": {"channel": "WSe2", "host": "Be", "guest": "Ti", "share": 0.1, "nitrogen": 0}, "what": "one periodic stack of amorphous Be₀.₉Ti₀.₁O₁.₁ and monolayer WSe₂, with two interfaces", "formula": "Be72Ti8W12H8O92Se24", "method": "A stack is periodic, with one perfect trigonal prismatic sheet of 12 formula units between the two faces of a film of the insulator. The film was melted and quenched alone by the learned potential PET-MAD, with every mass set to 25 u, and four hydrogens on each face, which extra anions balance (two H₂O in an oxide). Restraints kept it within 21 Å, the anions apart, and each hydrogen on an anion near its face. That potential, with D3's dispersion, laid the sheet on the film and set the stack's height. Then r²SCAN+rVV10 relaxed its atoms for up to about eight steps at Γ, and r²SCAN at one other k-point lined up the sheet and the film's middle by the potentials at their atoms. The insulator's edges are medians over 6 cells of the glass alone, which PET-MAD quenched and r²SCAN relaxed. They are from PBE0 with 1/ε∞ of exact exchange, in one snapshot of PET-MAD's zero-point and 300 K vibrations. The sheet is cut from the 2H crystal, as r²SCAN+rVV10 relaxes that. Its edges are the free sheet's in HSE06, each moved as spin–orbit coupling moves r²SCAN's. The code is our DFT code, but for the crystal, the spin–orbit shifts and the glass's ε∞, which are VASP's.", "check_against_measurements": {"summary": "This method failed its check, against 20 barriers for holes by photoemission on MoS₂ and WS₂ of one or more layers. A change of insulator was 1.31 eV off (root mean square), where 0.5 was allowed and predicting no change gives 1.28. The values were 1.0 eV off, and the worst, one each of TiO₂ and ZnO, 2.5 eV. Three changes of channel on silica were 0.95 eV off, against 0.57. Six conduction edges by internal photoemission were from 0.4 eV too low to 1.4 eV too high. These figures are from before hydrogen was tethered to the anions in the melt. The channel's gap, which the barrier for electrons subtracts, is unchecked, as are the density, the permittivity and the bonds.", "properties": {}}, "caveats": ["The barriers rest on the dipoles of the film's faces, which the potential and the assumed amount of hydrogen set, and the standard errors leave that out. The potential feels no long-range field, and nothing keeps a film unpolarised. So a stack's barriers are for the film's middle, between faces whose own can differ by 2 eV. An insulator that is grown on a sheet may meet it quite differently, and its screening of the sheet's gap isn't included.", "A stack has a gap if r²SCAN gives it over 0.3 eV at its one k-point. The others are averaged in, and the mean is unsound if they are the majority.", "By our own rule, a cell is partly crystallised if its cations' strongest Bragg peak is over half a perfect crystal's. Glassy ones have 0.15 to 0.4 of it, and some lie between.", "The hybrid's gaps of these glasses can miss those of real films by about 2 eV either way. Silica's is 9.9 eV against a measured 8.9 (Afanas'ev and Stesmans, 2000).", "The quick quench leaves defects in some films, such as molecules of water, or silicon with under four anions."], "this_stack": {"electron_barrier_ev": 1.671, "hole_barrier_ev": 3.243, "r2scan_gap_at_one_k_point_ev": 1.999}, "mean_of_all_stacks": {"electron_barrier_ev": 1.904, "hole_barrier_ev": 3.011, "percent_with_a_gap": 100.0}, "partly_crystallised": false, "strongest_bragg_peak_of_the_cations": 0.177, "closest_pair_across_without_hydrogen": {"atoms": "Se–O", "angstrom": 3.01}, "hydrogens_on_no_anion": 0, "oxygens_with_two_or_more_hydrogens": 1, "quench_ps": 15.3, "structure_from_learned_potential": {"lattice_angstrom": [[11.424, 0.0, 0.0], [-5.712, 9.894, 0.0], [0.0, 0.0, 23.381]], "sites_fractional": [["W", 0.1804, 0.6541, 0.073], ["Se", 0.8488, 0.3225, 0.0031], ["Se", 0.8463, 0.3218, 0.1443], ["W", 0.347, 0.9878, 0.0727], ["Se", 0.0147, 0.655, 0.0017], ["Se", 0.0151, 0.6556, 0.1447], ["W", 0.1815, 0.1547, 0.0732], ["Se", 0.8488, 0.822, 0.0014], ["Se", 0.8479, 0.8214, 0.1443], ["W", 0.3484, 0.4881, 0.0729], ["Se", 0.0136, 0.1561, 0.0032], ["Se", 0.013, 0.1538, 0.1439], ["W", 0.5145, 0.8206, 0.0721], ["Se", 0.1809, 0.4872, 0.0022], ["Se", 0.1824, 0.489, 0.1449], ["W", 0.5143, 0.322, 0.0725], ["Se", 0.1809, 0.988, 0.0019], ["Se", 0.1816, 0.9881, 0.1444], ["W", 0.6812, 0.6551, 0.0726], ["Se", 0.347, 0.3207, 0.0017], ["Se", 0.3488, 0.3222, 0.1436], ["W", 0.847, 0.9872, 0.0728], ["Se", 0.5143, 0.6538, 0.0011], ["Se", 0.5147, 0.6549, 0.1441], ["W", 0.6801, 0.1542, 0.0729], ["Se", 0.3469, 0.8206, 0.0012], ["Se", 0.3482, 0.821, 0.1429], ["W", 0.8481, 0.4897, 0.0733], ["Se", 0.5137, 0.1544, 0.0016], ["Se", 0.5136, 0.155, 0.1437], ["W", 0.015, 0.8216, 0.0731], ["Se", 0.6816, 0.4884, 0.0015], ["Se", 0.6803, 0.4885, 0.144], ["W", 0.0149, 0.3226, 0.0741], ["Se", 0.681, 0.9883, 0.0012], ["Se", 0.6807, 0.9871, 0.1431], ["O", 0.7284, 0.3519, 0.425], ["Be", 0.2177, 0.2941, 0.3035], ["O", 0.5405, 0.4385, 0.4484], ["Ti", 0.5594, 0.6934, 0.6556], ["Be", 0.9481, 0.2973, 0.7666], ["O", 0.3658, 0.4255, 0.3117], ["O", 0.1148, 0.1123, 0.8983], ["O", 0.293, 0.8344, 0.8327], ["O", 0.5048, 0.9857, 0.7096], ["O", 0.9934, 0.1945, 0.7816], ["Be", 0.045, 0.5197, 0.8244], ["O", 0.0715, 0.1638, 0.5682], ["Be", 0.2015, 0.1539, 0.4127], ["O", 0.3085, 0.4157, 0.4909], ["O", 0.6783, 0.6163, 0.6602], ["O", 0.2611, 0.9415, 0.4586], ["Be", 0.086, 0.1408, 0.7561], ["O", 0.681, 0.2019, 0.6512], ["O", 0.5313, 0.9778, 0.2553], ["O", 0.4204, 0.6991, 0.5115], ["O", 0.6841, 0.0963, 0.4371], ["O", 0.2575, 0.2006, 0.3494], ["Be", 0.2559, 0.5035, 0.6167], ["Be", 0.091, 0.6535, 0.3676], ["O", 0.6073, 0.6216, 0.5391], ["Be", 0.6061, 0.3937, 0.6738], ["Be", 0.5049, 0.1765, 0.3298], ["Be", 0.6466, 0.5781, 0.4732], ["O", 0.8985, 0.1184, 0.6448], ["O", 0.6667, 0.241, 0.7652], ["Be", 0.3923, 0.9652, 0.272], ["Be", 0.5807, 0.0018, 0.3924], ["Be", 0.4018, 0.3261, 0.3406], ["Be", 0.8974, 0.6197, 0.8111], ["O", 0.6416, 0.8662, 0.4886], ["Be", 0.6698, 0.2831, 0.5969], ["O", 0.2749, 0.8299, 0.5582], ["O", 0.1186, 0.4441, 0.4424], ["O", 0.6068, 0.126, 0.3456], ["Be", 0.2874, 0.7117, 0.5322], ["O", 0.944, 0.927, 0.6312], ["Be", 0.6124, 0.0715, 0.7581], ["O", 0.5094, 0.7545, 0.7231], ["Be", 0.0773, 0.5562, 0.4627], ["Be", 0.2119, 0.2741, 0.6573], ["O", 0.5902, 0.6646, 0.341], ["Be", 0.0529, 0.4998, 0.571], ["O", 0.1352, 0.9009, 0.7705], ["O", 0.7762, 0.4837, 0.8286], ["Be", 0.6389, 0.4731, 0.8277], ["O", 0.8862, 0.7478, 0.8077], ["Be", 0.978, 0.8438, 0.7571], ["O", 0.4466, 0.8705, 0.4165], ["Be", 0.7699, 0.8479, 0.4651], ["O", 0.9481, 0.0648, 0.3395], ["O", 0.4117, 0.6725, 0.8501], ["O", 0.9931, 0.5342, 0.5195], ["Be", 0.1867, 0.8154, 0.5036], ["O", 0.0548, 0.5558, 0.6413], ["Ti", 0.3551, 0.3463, 0.8062], ["O", 0.1387, 0.85, 0.6384], ["Be", 0.8048, 0.1621, 0.6772], ["O", 0.7246, 0.7092, 0.4397], ["Be", 0.8346, 0.2409, 0.5489], ["O", 0.844, 0.8226, 0.3417], ["O", 0.7466, 0.0678, 0.7348], ["Be", 0.7206, 0.6725, 0.3741], ["Be", 0.9799, 0.8131, 0.6365], ["O", 0.4825, 0.2741, 0.7022], ["O", 0.0713, 0.9866, 0.407], ["O", 0.7456, 0.547, 0.3717], ["Be", 0.2963, 0.8374, 0.4268], ["O", 0.8206, 0.1043, 0.5317], ["Be", 0.4972, 0.813, 0.4644], ["Ti", 0.1107, 0.7126, 0.6837], ["O", 0.1216, 0.1534, 0.6926], ["Be", 0.3214, 0.5428, 0.5163], ["O", 0.7509, 0.4569, 0.7013], ["O", 0.9275, 0.3771, 0.8137], ["Be", 0.4162, 0.9762, 0.8168], ["Ti", 0.8955, 0.0163, 0.5732], ["O", 0.2144, 0.0292, 0.5523], ["O", 0.5096, 0.3389, 0.8144], ["O", 0.7034, 0.8328, 0.8045], ["Be", 0.9293, 0.6235, 0.5186], ["O", 0.7275, 0.2824, 0.539], ["Be", 0.0276, 0.2506, 0.6083], ["Be", 0.7964, 0.6049, 0.6928], ["O", 0.0416, 0.6434, 0.7966], ["Be", 0.7332, 0.2213, 0.3969], ["Be", 0.7548, 0.7368, 0.8224], ["O", 0.3946, 0.0842, 0.7882], ["Be", 0.5577, 0.7783, 0.3309], ["Ti", 0.0562, 0.4123, 0.3671], ["O", 0.6222, 0.8185, 0.6024], ["O", 0.9602, 0.337, 0.5883], ["Be", 0.736, 0.377, 0.4905], ["O", 0.8834, 0.2766, 0.3654], ["O", 0.2684, 0.7499, 0.7128], ["O", 0.2114, 0.1958, 0.2509], ["O", 0.2698, 0.824, 0.2806], ["O", 0.9444, 0.9684, 0.746], ["Be", 0.3926, 0.1967, 0.6479], ["O", 0.1506, 0.804, 0.3766], ["O", 0.3792, 0.0852, 0.2917], ["Ti", 0.7058, 0.5686, 0.5781], ["Ti", 0.5178, 0.6699, 0.7934], ["O", 0.8746, 0.89, 0.5206], ["O", 0.3159, 0.1962, 0.4615], ["Be", 0.3957, 0.3511, 0.4699], ["Be", 0.9767, 0.0377, 0.6774], ["Be", 0.6171, 0.4095, 0.3964], ["Be", 0.1778, 0.8668, 0.3144], ["O", 0.2968, 0.3952, 0.8676], ["O", 0.4046, 0.0741, 0.6262], ["O", 0.2142, 0.5487, 0.5605], ["O", 0.6576, 0.9314, 0.3416], ["Be", 0.2807, 0.0666, 0.4923], ["Be", 0.987, 0.0733, 0.4116], ["O", 0.4065, 0.498, 0.7625], ["O", 0.1499, 0.5873, 0.3288], ["O", 0.4038, 0.5681, 0.6311], ["O", 0.1747, 0.5606, 0.8582], ["O", 0.5628, 0.0044, 0.821], ["O", 0.6233, 0.6004, 0.8299], ["Be", 0.169, 0.345, 0.4599], ["O", 0.8997, 0.7035, 0.5804], ["Be", 0.4242, 0.8331, 0.7134], ["Be", 0.0081, 0.9556, 0.3409], ["O", 0.9823, 0.5435, 0.4045], ["O", 0.5225, 0.3092, 0.3505], ["O", 0.3066, 0.2501, 0.6183], ["O", 0.8026, 0.0763, 0.8616], ["Be", 0.5768, 0.7571, 0.5392], ["Be", 0.1598, 0.7951, 0.8005], ["Be", 0.5214, 0.0797, 0.6605], ["Be", 0.2826, 0.5191, 0.8641], ["Be", 0.2499, 0.0487, 0.7783], ["O", 0.9021, 0.3188, 0.7043], ["Be", 0.9354, 0.1885, 0.3178], ["O", 0.0267, 0.7749, 0.4884], ["O", 0.6197, 0.3881, 0.6058], ["O", 0.1118, 0.9498, 0.2985], ["Be", 0.5127, 0.2297, 0.7663], ["O", 0.8089, 0.1353, 0.2719], ["Be", 0.6581, 0.0499, 0.3004], ["O", 0.764, 0.5269, 0.5078], ["Be", 0.953, 0.8186, 0.5304], ["Be", 0.2834, 0.6995, 0.2998], ["Be", 0.7711, 0.342, 0.8203], ["Be", 0.7556, 0.3219, 0.7096], ["O", 0.2125, 0.7043, 0.4682], ["Be", 0.4484, 0.5759, 0.3147], ["Be", 0.1097, 0.879, 0.4277], ["Be", 0.2021, 0.1481, 0.5751], ["O", 0.8348, 0.983, 0.4288], ["O", 0.7008, 0.2395, 0.8763], ["O", 0.2197, 0.1686, 0.7897], ["Be", 0.0076, 0.4029, 0.6552], ["Be", 0.2708, 0.949, 0.5938], ["Be", 0.8305, 0.495, 0.3973], ["Be", 0.2941, 0.7079, 0.8492], ["Be", 0.8024, 0.9497, 0.3617], ["O", 0.9381, 0.7295, 0.6994], ["Ti", 0.8282, 0.0154, 0.7845], ["O", 0.0911, 0.3168, 0.3125], ["O", 0.1024, 0.2112, 0.4314], ["Be", 0.7467, 0.0291, 0.4719], ["O", 0.4155, 0.6956, 0.3002], ["O", 0.1488, 0.3707, 0.6471], ["Be", 0.2406, 0.0992, 0.2953], ["Be", 0.6765, 0.098, 0.8596], ["H", 0.817, 0.2037, 0.2456], ["H", 0.8216, 0.7998, 0.302], ["H", 0.5157, 0.8897, 0.2446], ["H", 0.1275, 0.1454, 0.2309], ["H", 0.7526, 0.2812, 0.9103], ["H", 0.8859, 0.1574, 0.8713], ["H", 0.1404, 0.0931, 0.8614], ["H", 0.1657, 0.21, 0.8983]]}, "structure_after_r2scan": {"lattice_angstrom": [[11.424, 0.0, 0.0], [-5.712, 9.894, 0.0], [0.0, 0.0, 23.381]], "sites_fractional": [["W", 0.1941, 0.6422, 0.0668], ["Se", 0.8629, 0.3102, 0.9966], ["Se", 0.8615, 0.3098, 0.1377], ["W", 0.361, 0.9761, 0.0669], ["Se", 0.0285, 0.6431, 0.9948], ["Se", 0.0284, 0.6438, 0.1384], ["W", 0.196, 0.1435, 0.0664], ["Se", 0.8616, 0.8089, 0.9944], ["Se", 0.8616, 0.8101, 0.1375], ["W", 0.3626, 0.4759, 0.0665], ["Se", 0.0292, 0.144, 0.9948], ["Se", 0.0269, 0.1414, 0.137], ["W", 0.5282, 0.8088, 0.0663], ["Se", 0.1961, 0.4767, 0.9958], ["Se", 0.1962, 0.4762, 0.1386], ["W", 0.5287, 0.3097, 0.0662], ["Se", 0.1953, 0.9766, 0.9949], ["Se", 0.1948, 0.9767, 0.1383], ["W", 0.695, 0.6428, 0.0662], ["Se", 0.3626, 0.3095, 0.9947], ["Se", 0.3632, 0.3099, 0.1379], ["W", 0.8609, 0.9757, 0.0655], ["Se", 0.5284, 0.6424, 0.9947], ["Se", 0.5288, 0.6428, 0.138], ["W", 0.6936, 0.1413, 0.0666], ["Se", 0.3608, 0.809, 0.9952], ["Se", 0.3612, 0.8087, 0.1377], ["W", 0.8619, 0.4779, 0.0667], ["Se", 0.5265, 0.1412, 0.9953], ["Se", 0.5283, 0.1436, 0.138], ["W", 0.0287, 0.8099, 0.0663], ["Se", 0.6952, 0.4764, 0.9947], ["Se", 0.6947, 0.4766, 0.138], ["W", 0.0299, 0.3101, 0.0669], ["Se", 0.6932, 0.9751, 0.9945], ["Se", 0.6952, 0.9752, 0.1376], ["O", 0.727, 0.3543, 0.4265], ["Be", 0.2189, 0.301, 0.3024], ["O", 0.5413, 0.4423, 0.4495], ["Ti", 0.559, 0.6953, 0.6595], ["Be", 0.9448, 0.3018, 0.7697], ["O", 0.367, 0.4318, 0.3119], ["O", 0.9702, 0.0008, 0.8612], ["O", 0.2863, 0.8434, 0.8361], ["O", 0.5063, 0.9895, 0.7119], ["O", 0.9965, 0.2045, 0.7842], ["Be", 0.0409, 0.5272, 0.8275], ["O", 0.0745, 0.1694, 0.57], ["Be", 0.2023, 0.1583, 0.4116], ["O", 0.3094, 0.4171, 0.4933], ["O", 0.6796, 0.6205, 0.6621], ["O", 0.2585, 0.9404, 0.4569], ["Be", 0.1003, 0.1706, 0.7605], ["O", 0.681, 0.2043, 0.653], ["O", 0.5311, 0.9817, 0.2548], ["O", 0.4226, 0.7022, 0.5141], ["O", 0.6864, 0.1004, 0.4386], ["O", 0.2586, 0.2057, 0.3486], ["Be", 0.2566, 0.5037, 0.6191], ["Be", 0.083, 0.6538, 0.3675], ["O", 0.6089, 0.6254, 0.5407], ["Be", 0.6065, 0.3971, 0.6751], ["Be", 0.5063, 0.1818, 0.3293], ["Be", 0.6464, 0.5821, 0.4744], ["O", 0.8987, 0.1203, 0.6472], ["O", 0.6643, 0.2456, 0.7669], ["Be", 0.3919, 0.9701, 0.2718], ["Be", 0.5852, 0.0054, 0.3932], ["Be", 0.4026, 0.3312, 0.3401], ["Be", 0.8928, 0.6264, 0.8139], ["O", 0.6457, 0.8701, 0.4922], ["Be", 0.6689, 0.2843, 0.5985], ["O", 0.2747, 0.8335, 0.558], ["O", 0.1222, 0.4488, 0.4435], ["O", 0.6063, 0.1291, 0.3466], ["Be", 0.2886, 0.7148, 0.5337], ["O", 0.9502, 0.9335, 0.6322], ["Be", 0.6125, 0.0753, 0.7611], ["O", 0.5074, 0.7576, 0.7265], ["Be", 0.0786, 0.5584, 0.4633], ["Be", 0.2114, 0.2727, 0.6603], ["O", 0.5906, 0.6696, 0.3426], ["Be", 0.055, 0.5018, 0.5723], ["O", 0.1254, 0.9122, 0.7775], ["O", 0.7729, 0.4908, 0.8305], ["Be", 0.6354, 0.4791, 0.831], ["O", 0.8776, 0.7518, 0.8088], ["Be", 0.9689, 0.8468, 0.757], ["O", 0.4535, 0.8733, 0.4194], ["Be", 0.7729, 0.8522, 0.4669], ["O", 0.9473, 0.0696, 0.3402], ["O", 0.4084, 0.6852, 0.8548], ["O", 0.9961, 0.5371, 0.521], ["Be", 0.1831, 0.8157, 0.5038], ["O", 0.056, 0.5584, 0.6434], ["Ti", 0.3563, 0.3598, 0.8153], ["O", 0.14, 0.8528, 0.6392], ["Be", 0.8058, 0.1625, 0.6815], ["O", 0.7262, 0.7133, 0.4413], ["Be", 0.8358, 0.2444, 0.5508], ["O", 0.8449, 0.8271, 0.3421], ["O", 0.7494, 0.0734, 0.7408], ["Be", 0.722, 0.6771, 0.3752], ["Be", 0.9811, 0.8166, 0.6383], ["O", 0.4831, 0.2794, 0.7036], ["O", 0.0725, 0.9925, 0.4067], ["O", 0.7474, 0.5512, 0.3731], ["Be", 0.3094, 0.8427, 0.4333], ["O", 0.8248, 0.1096, 0.5331], ["Be", 0.5031, 0.8153, 0.4671], ["Ti", 0.111, 0.7159, 0.6849], ["O", 0.122, 0.1543, 0.698], ["Be", 0.3237, 0.5451, 0.5185], ["O", 0.7526, 0.4606, 0.7019], ["O", 0.924, 0.3841, 0.8154], ["Be", 0.4101, 0.9837, 0.819], ["Ti", 0.8998, 0.0212, 0.5747], ["O", 0.2172, 0.0334, 0.5519], ["O", 0.5083, 0.3448, 0.8171], ["O", 0.6963, 0.8387, 0.8114], ["Be", 0.9294, 0.6236, 0.5192], ["O", 0.7281, 0.2848, 0.5406], ["Be", 0.0287, 0.2537, 0.6108], ["Be", 0.7969, 0.6085, 0.695], ["O", 0.0375, 0.6523, 0.801], ["Be", 0.7334, 0.2249, 0.398], ["Be", 0.747, 0.7407, 0.8266], ["O", 0.3882, 0.0909, 0.7898], ["Be", 0.558, 0.7832, 0.3319], ["Ti", 0.0571, 0.4152, 0.3682], ["O", 0.6217, 0.8196, 0.6061], ["O", 0.9611, 0.34, 0.5906], ["Be", 0.7336, 0.378, 0.492], ["O", 0.8838, 0.2796, 0.3668], ["O", 0.2677, 0.756, 0.7158], ["O", 0.2144, 0.2052, 0.2491], ["O", 0.2689, 0.8299, 0.2823], ["O", 0.9218, 0.9581, 0.7427], ["Be", 0.3936, 0.1991, 0.6499], ["O", 0.1241, 0.7993, 0.3729], ["O", 0.383, 0.0938, 0.2897], ["Ti", 0.7066, 0.5718, 0.5801], ["Ti", 0.5135, 0.6791, 0.7987], ["O", 0.8785, 0.8943, 0.5223], ["O", 0.3166, 0.1985, 0.4608], ["Be", 0.3963, 0.3533, 0.4708], ["Be", 0.974, 0.0386, 0.6812], ["Be", 0.6174, 0.4138, 0.397], ["Be", 0.1676, 0.8662, 0.3128], ["O", 0.3034, 0.4121, 0.8766], ["O", 0.4062, 0.0768, 0.6277], ["O", 0.2162, 0.5511, 0.5629], ["O", 0.6584, 0.9364, 0.3426], ["Be", 0.2797, 0.0677, 0.4909], ["Be", 0.9877, 0.0783, 0.4116], ["O", 0.3984, 0.5045, 0.769], ["O", 0.1493, 0.5913, 0.3306], ["O", 0.4047, 0.5684, 0.6338], ["O", 0.171, 0.5682, 0.8611], ["O", 0.5555, 0.0103, 0.8235], ["O", 0.6163, 0.6042, 0.8337], ["Be", 0.1704, 0.3488, 0.4614], ["O", 0.8988, 0.7059, 0.5832], ["Be", 0.4239, 0.8374, 0.7167], ["Be", 0.0099, 0.9621, 0.34], ["O", 0.9811, 0.5432, 0.4066], ["O", 0.5242, 0.3153, 0.3503], ["O", 0.3051, 0.2495, 0.6208], ["O", 0.7971, 0.0932, 0.8634], ["Be", 0.5793, 0.76, 0.5425], ["Be", 0.1524, 0.8048, 0.8051], ["Be", 0.5226, 0.0824, 0.6624], ["Be", 0.2816, 0.5312, 0.8709], ["Be", 0.2438, 0.0602, 0.784], ["O", 0.9009, 0.3212, 0.7067], ["Be", 0.9348, 0.1935, 0.3181], ["O", 0.0251, 0.7747, 0.4902], ["O", 0.6202, 0.3906, 0.6072], ["O", 0.1128, 0.9593, 0.2963], ["Be", 0.5092, 0.2355, 0.7682], ["O", 0.8086, 0.1405, 0.2723], ["Be", 0.6576, 0.0543, 0.3], ["O", 0.765, 0.5286, 0.5099], ["Be", 0.9537, 0.8197, 0.5324], ["Be", 0.2824, 0.7051, 0.3015], ["Be", 0.7661, 0.3484, 0.8217], ["Be", 0.7535, 0.3239, 0.7112], ["O", 0.2148, 0.7072, 0.4688], ["Be", 0.4483, 0.582, 0.3163], ["Be", 0.1065, 0.8801, 0.4247], ["Be", 0.2044, 0.1518, 0.5756], ["O", 0.8359, 0.9864, 0.4301], ["O", 0.692, 0.2493, 0.8773], ["O", 0.2185, 0.1827, 0.7983], ["Be", 0.0042, 0.4049, 0.6575], ["Be", 0.2733, 0.9536, 0.5942], ["Be", 0.8304, 0.4969, 0.3986], ["Be", 0.2883, 0.717, 0.8525], ["Be", 0.8027, 0.9531, 0.3625], ["O", 0.9398, 0.734, 0.7012], ["Ti", 0.8322, 0.0175, 0.7907], ["O", 0.0908, 0.3214, 0.3125], ["O", 0.1035, 0.2168, 0.4312], ["Be", 0.7501, 0.0342, 0.4733], ["O", 0.4151, 0.7012, 0.3026], ["O", 0.1499, 0.371, 0.6496], ["Be", 0.2441, 0.1065, 0.2932], ["Be", 0.6683, 0.107, 0.862], ["H", 0.8171, 0.2073, 0.245], ["H", 0.8209, 0.8036, 0.3024], ["H", 0.5153, 0.8938, 0.2433], ["H", 0.1271, 0.1509, 0.2319], ["H", 0.7472, 0.2919, 0.9105], ["H", 0.8771, 0.1769, 0.8741], ["H", 0.0032, 0.9403, 0.8501], ["H", 0.0508, 0.0886, 0.8655]]}, "definitions": "The barrier for holes is the channel's valence edge less the insulator's, and that for electrons is the insulator's conduction edge less the channel's. By our own rule, the glass's valence edge passes over one filled level for every 20 anions, which in oxides usually puts it 0.2 to 0.7 eV under the highest, and with nitrogen can put it further. Its conduction edge passes over up to as many empty levels that are spread over fewer than ten atoms.", "run_times": ["r²SCAN and HSE06 on the channel in our DFT code, 2 runs (3 to 12 atoms): 24 to 45 s each on 16 vCPUs (AMD EPYC, Intel Xeon).", "melt, quench and vibrations of the glass with PET-MAD, 6 runs (143 atoms): 4,485 to 5,767 s each on 4 vCPUs (AMD EPYC).", "r²SCAN relaxation of the glass in our DFT code, 6 runs (143 atoms): 129 to 551 s each on 16 vCPUs (AMD EPYC, Intel Xeon).", "levels of the glass in our DFT code, once with HSE06 and twice with dielectric-dependent PBE0, 6 runs (143 atoms): 207 to 788 s each on 16 vCPUs (AMD EPYC, Intel Xeon).", "melt and quench of the film with PET-MAD, 16 runs (180 atoms): 1,360 to 6,644 s each on 4 vCPUs (AMD EPYC, Intel Xeon).", "relaxation of the sheet on the film with PET-MAD and D3, 16 runs (216 atoms): 603 to 1,295 s each on 4 vCPUs (AMD EPYC).", "r²SCAN+rVV10 relaxation of the stack in our DFT code, 16 runs (216 atoms): 62 to 134 s each on 16 vCPUs (AMD EPYC, Intel Xeon)."]}